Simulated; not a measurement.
{"formula": "Bi2(SO4)(TeO3)2", "space_group": "C2/c", "property": "quasiparticle band gap", "method": {"name": "G₀W₀ from r²SCAN, without phonons or spin–orbit coupling, but for the values that name the coupling", "program": "dft", "known_error": "In our tests on nine simple compounds of Tl, Pb or Bi, G₀W₀ from r²SCAN was 0.3 eV too wide on average with spin–orbit coupling."}, "notes": ["For the gap with spin–orbit coupling, each band edge is moved as the coupling moves it in r²SCAN.", "Excitons absorb light below this gap: by some tens of meV in a covalent semiconductor, by up to several tenths of an eV in an oxide, and by 1 to 4 eV where molecular ions or separate groups, such as NO₂⁻ or VO₄³⁻, hold them.", "The DFT code gives the quasiparticle levels, and our own scripts extrapolate them in plane waves and k-points and interpolate them onto a denser mesh of k-points.", "Coordinates of k are in the reciprocal axes of the conventional cell."], "structure": {"cell": {"a": 15.829, "b": 7.563, "c": 8.117, "beta": 112.79}, "sites": [["Bi", "8f", 0.1814, 0.1479, 0.1436], ["Te", "8f", 0.1139, 0.4263, 0.4647], ["S", "4e", 0, 0.8979, 0.25], ["O", "8f", 0.0128, 0.214, 0.9083], ["O", "8f", 0.0833, 0.0093, 0.2988], ["O", "8f", 0.1244, 0.3703, 0.2461], ["O", "8f", 0.1957, 0.2665, 0.6218], ["O", "8f", 0.2013, 0.3879, 0.0056]], "relaxed_in": "r²SCAN", "starting_structure": "a calculated one from the Materials Cloud three-dimensional crystals database, as copied in the data set Massive Atomic Diversity"}, "values": {"band_gap_eV": 5.54, "gap_type": "indirect", "valence_top_at": "Γ", "conduction_bottom_at": "near k = (1, 0.33, 0)", "least_direct_gap_eV": 5.64, "least_direct_gap_at": "Γ", "numerical_error_eV": 0.08, "quasiparticle_weight_at_valence_top": 0.77, "quasiparticle_weight_at_conduction_bottom": 0.82, "gap_between_the_same_states_in_r²SCAN_eV": 4.05, "gap_between_the_same_states_with_bare_exchange_eV": 12.4, "band_gap_with_spin_orbit_eV": 5.17, "gap_type_with_spin_orbit": "indirect, but nearly direct", "conduction_bottom_with_spin_orbit_at": "zone-boundary point k = (1, 0, 0)", "least_direct_gap_with_spin_orbit_eV": 5.2}, "ground_state": {"method": "r²SCAN", "program": "dft", "energy_above_hull_meV_per_atom": 0, "band_gap_eV": 4.05, "band_gap_with_spin_orbit_eV": 3.67, "magnetic_order": "none"}, "notes_on_the_results": {"notes": ["On 16 k-points, with the screening and the empty bands cut off at 100 eV, G₀W₀'s gap is an unconverged 5.21 eV. Extrapolating the mesh, from 8 and 16 points, changes that by −0.01 eV. Extrapolating the basis, by runs with harder PAW files and cutoffs of up to 260 eV on a coarser mesh, and by a remainder that is fitted to higher cutoffs in small cells, changes it by +0.34 eV. An edge lies between the mesh's points, where the correction is interpolated. The numerical error is about ±0.08 eV, mostly from the basis."]}, "run_times": {"this_property": ["G₀W₀@r²SCAN quasiparticle energies with their ground state, 2 runs (30 atoms): 24 s (1 k-point, 2,300 bands, 165 eV screening cutoff) and 37 s (2×2×2 k-mesh, 1,145 bands, 100 eV screening cutoff) on 16 vCPUs (AMD EPYC).", "G₀W₀@r²SCAN quasiparticle energies with their ground state, 2 runs (30 atoms): 23 s (16 k-points, 1,145 bands, 100 eV screening cutoff) and 48 s (1 k-point, 4,408 bands, 260 eV screening cutoff) on 60 vCPUs (AMD EPYC).", "G₀W₀@r²SCAN quasiparticle energies with their ground state, 2 runs (30 atoms, 1 k-point): 20 s (1,145 bands, 100 eV screening cutoff) and 46 s (1,238 bands, 105 eV screening cutoff) on 4 vCPUs (AMD EPYC).", "r²SCAN single point with band energies, 2 runs (30 atoms, 3×3×3 k-mesh): 18 s (bands at 2 k-points) and 19 s (bands at 3 k-points) on 4 vCPUs (AMD EPYC).", "r²SCAN+SOC single point with band energies (30 atoms, 3×3×3 k-mesh, with a search for the band edges over many further k-points): 34 s on 16 vCPUs (AMD EPYC).", "Together these used 1.7 vCPU-hours."]}}